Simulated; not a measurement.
{"film": "amorphous In–Si oxide (In:Si = 14:1)", "defect": "a proton", "series": "Protons in whole cells of amorphous oxides, from film to film", "method": "Plane-wave PAW DFT in our DFT code, at the one k-point (¼, ¼, ¼) and at the film's own fixed lattice. r²SCAN found the structures, with the middle of a smooth cutoff at 330 eV in the searches and then at 540 eV. HSE06, DD-PBE0 and HISS are single points at those structures, at 510 eV. DD-PBE0 has 1/ε∞ = 0.252 of exact exchange, by the film's calculated ε∞, and HISS is a double range-separated hybrid. An even number of electrons was relaxed without spin, and then tested for a lower magnetic state in r²SCAN, but not in the hybrids. \"HSE06, relaxed\" has each structure converged again in HSE06. The search alone was at the k-point (½, ½, ½). A site is named by the metals about its O in the perfect film. The proton was relaxed from three starts on every O, and from more on the lower ones, with no anneal of the film. The hydride was relaxed in holes throughout the cell, and again about the lowest. A minimum or a hop wasn't kept if its atoms that move over 0.5 Å are 20 or more, and form a chain across the cell, and so join their own images. A glass can relax for good when it's disturbed. So at low or limiting minima the defect was undone and the film relaxed, and any gain of over 0.05 eV was added back there, and at each minimum that is nearer to that film than to the first. That test can miss a gain, so a low site may still owe some of its depth to one. It can also find a gain that a form hadn't taken, which puts that form too high. At −1, H was also searched throughout the cell as a hydroxyl beside two electrons that metals trap, mostly by drawing two metals together as the O between them made way, or by making room for a lone pair on any Sn, Sb or Ge. That search was at (¼, ¼, ¼), and passed over any form whose undoing left the glass itself lower. Each such form has its own correction for images. It had no hops, so how fast it arises is unknown. The table's energies are r²SCAN single points at 540 eV on the search's structures. An O's lowest minimum may also be one that the search for hops came upon, and the low sites were searched hardest. The cell's lowest were relaxed again at 540 eV. A formation energy has the Fermi level at the same method's conduction edge, with the atoms at rest, counts O from ½O₂ and H from ½H₂, and has Kumagai and Oba's correction for a charge's images, as the mean over the cell's converged structures at that charge. The level is the Fermi level at which the lowest forms that were found at the two charges tie, wherever they lie in the cell. It's counted from that edge, so one in the gap is negative. Lengths, charges and harmonic wavenumbers are r²SCAN's. A metal counts as bonded to O and to H within 2.65 and 2.45 Å for In and 2.15 and 1.95 Å for Si. A bond to O is broken or made if it passes that by 0.15 Å on both sides.", "film's_making": "The film is modelled by 6 cubic and periodic cells of 152 atoms, with no surface and no hydrogen of their own. They're fully oxidised (In at +3, Si at +4), so no cation dopes them, and they have no carriers. A learned potential cooled each from a melt, at 30 K/ps from 1,900 to 700 K, at no pressure. Its cations began mixed at random, and cells so small can't show whether they would separate. 1 more of this film's cells was dropped for beginning to crystallise. r²SCAN relaxed the cells to zero pressure, though a cube keeps a shear stress, mostly of 1 to 2 GPa, and aged them: it put a vacancy (neutral, and +2) or a proton at each O, or a hydride beside each metal atom, relaxed, undid that and relaxed again, and kept forms that were over 0.04 eV lower with no O–O or metal–metal bond. A wider search can still find lower ones. A sputtered or ALD film isn't made so, and its structure may differ.", "known_errors": "The following tests are of the same methods in amorphous In–Ga–Zn oxides, and not in this film. In six cells of different compositions, r²SCAN's search for the proton went on with more starts at every O and about 70% more hops, which lowered the lowest site in one, by 0.06 eV. An anneal by a learned potential, of 32 ps at up to 900 K, then led to a deeper site in two, by 0.12 and 0.18 eV (9 and 15% of the long-range barrier), or in all six, by up to 0.5, if changes that span the cell count. None of those cells was of lowered density. Some of a site's depth in a hybrid may be a gain of the film's that r²SCAN lacks. The remaining tests were of defects at single sites in such films. Forms in five compositions were relaxed again in cells eight times as large, in r²SCAN at the lower cutoff and with no new search. Some bare vacancies then gave their electrons to the band, and fell by 0.4 to 1.5 eV (30% of r²SCAN's gap or more), so the small cell can hold forms that a film wouldn't. They were all three neutral ones whose filled level lay within 0.3 eV of the conduction edge, three of 13 from there to 0.7, and seven of nine at +1 within 0.6, but none of 13 deeper forms. With electrons kept at the defect, 39 levels moved by 0.05 eV (root mean square; 4% of that gap), and 81 formation energies by 0.06, but 20 others, in which more than five atoms move over 0.5 Å, by 0.18 (15%). At the same structures, 16 r²SCAN levels differed in VASP by 0.04 eV, and 40 formation energies by 0.07 (root mean squares; 3 and 5% of the gap). From each method's conduction edge, 29 levels lay on average 0.57 eV higher in r²SCAN than in the RPA with G₀W₀'s edge, and 0.40 higher in HSE06 (19 and 14% of G₀W₀'s gap). DD-PBE0's and HISS's differed from the RPA's by 2 and 5% of it (root mean squares), though their gaps are 17% wider. Those tests were made before the hydroxyl was searched at −1. With about twice the starts its energy stayed within 0.05 eV at 17 of 24 sites, fell at six, by up to 0.3 eV (about 25% of r²SCAN's gap), and rose at one, by 0.4. A site then also starts from the whole cell's other minima, which lowered about one in eight, by a median of 0.3 eV and up to 1.2. Others may be missed by as much. In cells eight times as large, 20 forms with two electrons trapped beside one H were relaxed again too. Five of the nine whose filled level lay over r²SCAN's conduction edge or within 0.3 eV of it gave them to the band, but none of 11 deeper ones. With their electrons kept, their levels moved by 0.05 eV (root mean square; 3% of r²SCAN's gap). With the hydroxyl, 13 r²SCAN levels differed in VASP by 0.02 eV (2% of the gap), and 11 lay on average 0.57 eV over the RPA's, HSE06's 0.36 over, DD-PBE0's 0.04 under and HISS's 0.06 over (19, 12, 1 and 2% of G₀W₀'s gap). The correction for images puts its whole charge at the H, which by a model of two point charges lowers its level by about 0.02 eV.", "lab_check": "Nothing that this method gives for defects in this film has been checked against measurements. Against six measured amorphous oxides with Sn or Mg, HSE06's gaps were on average 31% too narrow, and HISS's and DD-PBE0's 12 and 15% off (root mean squares). What follows is of the same method in oxides of In, Ga and Zn alone. We found no measured thermodynamic level or formation energy of this defect in an amorphous film, so those and their trends with composition are unchecked. r²SCAN and HSE06 make H a shallow donor in crystalline ZnO, In₂O₃ and β-Ga₂O₃, as H or muonium is observed to be, while DD-PBE0 and HISS put its (+1/−1) level 0.3 eV under β-Ga₂O₃'s conduction edge. In dense amorphous InGaZnO₄ each method makes the lowest H⁺ stabler than the lowest H⁻ up to the conduction edge, in all eight cells, and in HSE06 no neutral atom was stable at any of 58 sites, as measured carriers and muons imply. A hydroxyl beside two trapped electrons, which was searched after that check, is stabler than the cell's lowest H⁺ at the edge in one of them in DD-PBE0 and HISS, and in none in r²SCAN or HSE06. With no bar set, H⁻'s filled level there (at the 50 or so sites where it stood out from the valence band) was on average 27% shallower in HSE06 than a measured state that grows with H but may be OH's, and 3 to 6% deeper in HISS and DD-PBE0. Five of hydrogen's harmonic wavenumbers in crystalline ZnO and In₂O₃ were 5.3% from measured ones in r²SCAN (root mean square, with the stretches' anharmonicity taken out), which just misses our bar of 5%. HSE06's gap of amorphous InGaZnO₄ is 21% under measured ones, and DD-PBE0's and HISS's are 8 to 9% over.", "cell": {"name": "cell 4", "atoms": "In56 Si4 O92", "side_Å": 12.58, "film's_density_g/cm³": 6.66, "defects_per_cm³": "5e+20"}, "table_in_r²SCAN": {"columns": "the O and its metals; and at its lowest minimum, H's distances to that O and to the next in Å, the furthest move of an atom of the film in Å, and the energy. Energies are in eV, over the table's lowest.", "rows": ["60 In4 0.973 2.19 0.3 0.90", "61 In3 1.032 1.50 0.4 0.07", "62 In4 1.032 1.48 0.3 1.01", "63 In3 0.985 1.91 0.4 0.56", "64 In4 0.987 1.88 0.6 0.32", "65 In4 0.992 1.62 0.6 0.10", "66 In2Si 1.012 1.62 0.6 0.96", "67 In4 1.004 1.76 0.4 1.39", "68 In4 0.966 2.00 1.1 0.87", "69 In2Si 1.018 1.59 0.5 0.68", "70 In4 1.011 1.65 0.8 0.52", "71 In4 0.971 2.41 0.6 0.83", "72 In3 0.982 1.90 0.7 0.66", "73 In4 0.992 1.79 0.7 0.89", "74 In4 0.985 1.86 0.7 0.85", "75 In2Si 0.991 2.12 0.6 1.32", "76 In4 0.976 2.16 0.8 1.24", "77 In3 0.970 2.60 0.2 0.38", "78 In5 0.986 1.81 0.4 1.29", "79 In3 0.988 1.78 0.3 0.48", "80 In4 1.010 1.51 0.9 0.36", "81 In3 0.993 1.74 0.7 0.38", "82 In3 0.971 2.30 1.2 0.50", "83 In4 0.997 1.76 1.1 0.46", "84 In4 0.989 1.75 0.7 1.12", "85 In4 1.048 1.41 0.6 1.53", "86 In5 0.983 1.90 1.5 0.67", "87 In3 0.968 2.26 0.2 0.36", "88 In4 1.034 1.50 1.0 0.61", "89 In3 0.999 1.78 0.6 0.24", "90 In4 0.971 2.02 0.6 1.11", "91 In4 1.001 1.64 0.8 0.51", "92 In2Si 1.049 1.52 0.5 0.83", "95 In3 0.966 2.47 0.5 0.69", "96 In4 0.979 1.87 1.2 0.54", "97 In4 0.969 2.16 1.1 0.20", "98 In4 1.020 1.56 0.5 1.10", "99 In4 1.008 1.66 0.9 0.54", "100 In3 0.980 1.97 0.9 0.19", "101 In3 0.978 2.12 0.5 0.03", "102 In3 0.989 1.61 0.4 0.16", "103 In4 0.975 2.15 0.4 0.66", "104 In4 0.993 1.70 0.7 0.27", "105 In4 0.976 2.03 0.6 0.56", "106 In2Si 1.018 1.66 0.5 1.30", "107 In4 0.988 1.90 0.6 1.35", "108 In4 1.004 1.70 0.6 0.49", "109 In4 0.984 1.81 0.4 0.42", "110 In4 0.972 2.52 0.7 1.39", "111 In3 1.006 1.59 0.3 0.51", "112 In4 0.995 1.58 0.3 0.39", "113 In4 1.006 1.61 0.6 0.87", "114 In4 1.020 1.55 1.0 0.34", "115 In4 1.016 1.59 1.1 1.00", "116 In4 0.986 1.85 0.6 0.96", "117 In4 1.004 1.75 0.8 0.98", "118 In2Si 0.974 2.28 0.4 1.37", "119 In4 1.007 1.70 0.7 0.30", "120 In4 0.974 2.49 0.6 0.81", "121 In2Si 0.979 2.17 0.4 1.11", "122 In4 1.017 1.58 0.5 0.73", "123 In4 1.046 1.45 0.4 0.70", "124 In4 0.994 1.77 0.6 0.74", "125 In5 1.063 1.44 1.1 0.67", "126 In3 0.976 2.07 0.6 0.43", "127 In3 1.044 1.46 0.5 0.10", "128 In4 0.965 2.14 1.5 0.28", "130 In3 0.971 2.09 0.9 0.48", "131 In4 1.005 1.74 1.4 0.11", "132 In2Si 0.975 2.21 0.5 1.16", "134 In4 0.979 2.18 1.0 0.85", "135 In4 1.008 1.62 0.5 1.06", "136 In3 0.972 2.37 0.6 0.52", "138 In4 1.006 1.73 0.3 1.23", "139 In3 0.966 2.48 1.0 0.31", "140 In4 1.018 1.53 0.4 1.21", "141 In4 0.978 1.93 0.6 0.65", "142 In4 0.990 1.60 0.7 0.57", "143 In3 0.975 2.31 0.7 0.28", "144 In4 0.992 1.82 0.8 0.32", "145 In4 0.981 2.09 0.4 0.92", "148 In4 1.022 1.58 0.6 0.67", "149 In4 1.009 1.66 0.9 0.59", "150 In3 0.998 1.66 0.6 0.00", "151 In4 0.990 1.75 0.5 0.30"], "mean_eV": 0.67, "standard_deviation_eV": 0.38, "mean_by_metals_eV": {"In3": "0.35 at 21 sites", "In4": "0.73 at 53 sites", "In5": "0.87 at 3 sites", "In2Si": "1.09 at 8 sites"}}, "O_on_which_no_minimum_was_kept": {"In2Si": 6, "Si2": 1}, "cell's_gap_eV": {"r²SCAN": 1.28, "HSE06": 2.23, "DD-PBE0": 2.94, "HISS": 3.17, "HSE06, relaxed": 2.29}, "lowest_at_charge_+1": [{"site": "O 150 (In3)", "its_metals_in_the_perfect_film_(and_how_many_O_each_has)": "In at 2.05 Å (6 O), In at 2.16 Å (6 O), In at 2.17 Å (6 O)", "hydrogen_is": "a hydroxyl", "hydrogen": [{"nearest_O_Å": 0.998, "next_O_Å": 1.66, "between_those_O_Å": 2.64, "nearest_O's_metals": "In at 2.12 Å (6 O), In at 2.31 Å (6 O), In at 2.36 Å (6 O)", "Bader_charge_e": 0.62}], "H's_wavenumbers_cm⁻¹": [3073, 1115, 1056], "film's_change": {"furthest_move": "O by 0.63 Å", "move_over_0.5_Å": "1 O", "bonds_made": "1 In–O"}, "atoms_within_3.5_Å_xyz": "H 0.00 0.00 0.00; O -0.99 0.15 0.02; O 1.61 -0.10 -0.41; Si 1.88 1.49 -0.29; O 1.13 1.92 1.09; In -1.49 -2.10 -0.17; O 0.01 -2.25 1.28; In -1.67 0.47 2.00; In -1.23 1.98 -1.44; O 1.03 2.24 -1.48; O -0.51 -2.02 -2.10; In 1.63 -1.36 -2.11; In 2.02 -1.97 1.63; O -1.03 0.73 -3.07; O -2.11 2.56 0.44", "formation_energy_eV": {"r²SCAN": -1.43, "HSE06": -1.34, "DD-PBE0": -1.03, "HISS": -1.0, "HSE06, relaxed": -1.32}}, {"site": "O 101 (In3)", "its_metals_in_the_perfect_film_(and_how_many_O_each_has)": "In at 2.12 Å (5 O), In at 2.12 Å (6 O), In at 2.13 Å (6 O)", "hydrogen_is": "a hydroxyl", "hydrogen": [{"nearest_O_Å": 0.978, "next_O_Å": 2.12, "between_those_O_Å": 3.07, "nearest_O's_metals": "In at 2.24 Å (6 O), In at 2.24 Å (6 O), In at 2.48 Å (6 O)", "Bader_charge_e": 0.58}], "H's_wavenumbers_cm⁻¹": [3518, 963, 800], "film's_change": {"furthest_move": "O by 0.47 Å", "bonds_broken": "2 In–O", "bonds_made": "5 In–O"}, "atoms_within_3.5_Å_xyz": "H 0.00 0.00 0.00; O -0.68 0.13 -0.69; O 1.71 0.24 1.23; In 0.63 0.52 -2.47; O 2.18 -0.73 -1.48; In -2.02 1.87 -0.23; In 0.43 1.08 2.58; O 1.47 2.06 -1.26; O -1.62 1.53 1.79; In -2.49 -1.56 -0.60; In 2.95 0.90 -0.32; In 1.13 -2.72 -1.17; O -1.00 -2.60 -1.59; O 0.25 -3.14 0.78", "formation_energy_eV": {"r²SCAN": -1.41, "HSE06": -1.19, "DD-PBE0": -0.88, "HISS": -0.71, "HSE06, relaxed": -1.14}}], "lowest_H⁻_at_charge_−1,_from_148_starts": [{"hydrogen_is": "H on metal", "hydrogen": [{"nearest_O_Å": 2.315, "its_metals": "In at 1.87 Å (6 O), In at 1.90 Å (5 O)", "Bader_charge_e": -0.43}], "H's_wavenumbers_cm⁻¹": [1478, 1133, 698], "film's_change": {"furthest_move": "O by 0.47 Å"}, "atoms_within_3.5_Å_xyz": "H 0.00 0.00 0.00; In 0.92 -0.28 1.60; In 0.96 0.53 -1.55; O -1.61 -0.26 1.64; O -0.34 2.25 -0.96; O 2.47 0.62 0.04; O 1.19 -1.48 -1.89; O 0.73 -2.47 0.84; O -1.99 -1.64 -0.84; Si -2.38 -1.37 0.75; In -0.51 2.77 1.06; O 0.75 1.63 2.44; In -0.01 -2.97 -1.11", "formation_energy_eV": {"r²SCAN": 1.68, "HSE06": 1.53, "DD-PBE0": 1.21, "HISS": 1.09, "HSE06, relaxed": 1.5}}, {"hydrogen_is": "H on metal", "hydrogen": [{"nearest_O_Å": 2.558, "its_metals": "In at 1.85 Å (5 O), In at 1.94 Å (4 O)", "Bader_charge_e": -0.45}], "H's_wavenumbers_cm⁻¹": [1602, 743, 608], "film's_change": {"furthest_move": "O by 0.86 Å", "move_over_0.5_Å": "4 O", "bonds_broken": "5 In–O", "bonds_made": "2 In–O"}, "atoms_within_3.5_Å_xyz": "H 0.00 0.00 0.00; In -0.59 1.58 -0.77; In 0.25 -1.61 1.05; O -2.39 0.30 -0.86; O 1.92 0.13 -1.72; O 0.29 2.36 1.13; O 2.28 -1.11 0.83; O -1.41 -0.84 2.20; O -0.90 -2.71 -0.30; In -0.74 1.23 2.75; O -0.55 0.95 -2.93; O 1.17 0.45 2.90; In 2.30 1.63 1.66; In 0.71 -0.75 -3.14; In -2.37 -1.82 -1.51; O 0.71 2.97 -1.59; In -3.28 -0.07 1.08", "formation_energy_eV": {"r²SCAN": 1.74, "HSE06": 1.62, "DD-PBE0": 1.3, "HISS": 1.2, "HSE06, relaxed": 1.58}}], "level_(+1/−1)_with_H⁻_alone_at_−1,_from_the_conduction_edge_eV": {"r²SCAN": 1.56, "HSE06": 1.43, "DD-PBE0": 1.12, "HISS": 1.05, "HSE06, relaxed": 1.41}, "methods_agree_on_its_sign": true, "lowest_hydroxyls_beside_two_trapped_electrons_at_charge_−1,_from_291_starts": [{"hydrogen_is": "a hydroxyl", "hydrogen": [{"nearest_O_Å": 1.015, "next_O_Å": 1.51, "between_those_O_Å": 2.5, "nearest_O's_metals": "In at 2.21 Å (6 O), In at 2.31 Å (6 O)", "Bader_charge_e": 0.61}], "trapped_electrons": {"of_the_highest_filled_level": "In with 3 O has 25% (and gains 0.71 e), In with 6 O has 12% (and gains 0.33 e)", "closest_of_those_metals": "In–In at 3.07 Å, against 3.75 in the perfect film"}, "H's_wavenumbers_cm⁻¹": [2699, 1268, 985], "film's_change": {"furthest_move": "O by 2.06 Å", "move_over_0.5_Å": "10 O and 1 In", "bonds_broken": "6 In–O", "bonds_made": "7 In–O"}, "atoms_within_3.5_Å_xyz": "H 0.00 0.00 0.00; O -0.98 -0.22 -0.16; O 1.51 -0.08 0.07; In -0.16 -2.25 -0.90; In -1.69 1.73 -0.92; In 1.28 -1.35 2.02; O 0.96 1.15 2.33; In 2.00 1.93 0.54; O 0.37 2.88 -0.58; In 2.47 -0.33 -1.76; In -1.78 -1.22 2.25; O 0.85 -1.46 -2.66; O 1.54 -2.79 0.22; O -1.19 1.15 -2.90; O -2.34 2.21 1.08; In -1.01 1.82 2.70; O -2.03 -1.99 -1.96", "formation_energy_eV": {"r²SCAN": 0.61, "HSE06": 0.46, "DD-PBE0": 0.15, "HISS": 0.25, "HSE06, relaxed": 0.43}, "notes": ["Here, in r²SCAN, the highest filled level lies over the conduction edge or within 0.3 eV of it, so in a larger cell the band may take its electrons.", "The film doesn't go back once this form is undone, but in r²SCAN stays 1.20 eV over where it began, which could hide a gain of its own."]}], "that_level_with_the_lower_of_H⁻_and_a_hydroxyl_beside_two_trapped_electrons_eV": {"r²SCAN": 1.02, "HSE06": 0.9, "DD-PBE0": 0.59, "HISS": 0.63, "HSE06, relaxed": 0.87}, "methods_agree_on_that_one's_sign": true, "note_on_it": "In r²SCAN it rests on a shallow trap, whose electrons the band may take in a larger cell.", "notes": ["The defect was undone at 61 minima of charge +1, and the film gained under 0.05 eV at each."], "run_times": ["rough r²SCAN relaxations of a search, in our DFT code, 152 runs (152 to 153 atoms): 68 to 2,609 s each on 4 vCPUs (AMD EPYC, Intel Xeon).", "r²SCAN single points at the search's sites, with the search for lower states, in our DFT code, 5 runs (153 atoms): 15 to 148 s each on one H100.", "r²SCAN relaxation and single point, in our DFT code, 13 runs (152 to 153 atoms): 117 to 409 s each on 8 vCPUs (AMD EPYC, Intel Xeon).", "single points in HSE06, DD-PBE0, HISS, with the search for lower states, in our DFT code, 23 runs (152 to 153 atoms): 35 to 85 s each on one H100.", "HSE06 relaxation and single point, in our DFT code, 12 runs (152 to 153 atoms): 19 to 41 s each on one H100.", "single points in r²SCAN, HSE06, DD-PBE0, HISS, with the search for lower states, in our DFT code (152 atoms): 101 s on one H100.", "single points in HSE06, with the search for lower states, in our DFT code (152 atoms): 33 s on one H100.", "the whole cell's rough r²SCAN force constants, by finite differences, in our DFT code, 18 runs (153 atoms): 98 to 165 s each on one H100.", "the whole cell's rough r²SCAN force constants, by finite differences, in our DFT code, 3 runs (153 atoms): 1,443 to 1,803 s each on 16 vCPUs (AMD EPYC).", "r²SCAN saddle search and single point, in our DFT code, 13 runs (153 atoms): 167 to 502 s each on 8 vCPUs (AMD EPYC, Intel Xeon).", "HSE06 saddle search and single point, in our DFT code, 11 runs (153 atoms): 27 to 42 s each on one H100.", "single points in HSE06, DD-PBE0, HISS, with the search for lower states, in our DFT code, 2 runs (153 atoms): 615 to 2,119 s each on 16 vCPUs (AMD EPYC, Intel Xeon).", "HSE06 saddle search and single point, in our DFT code, 2 runs (153 atoms): 649 to 759 s each on 16 vCPUs (AMD EPYC, Intel Xeon).", "the molecule H₂ in each method, in our DFT code (2 atoms): 55 s on one H200.", "r²SCAN force constants by finite differences, in our DFT code, 11 runs (153 atoms): 260 to 968 s each on 8 vCPUs (AMD EPYC, Intel Xeon)."]}